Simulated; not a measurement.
{"formula": "MgRh2In", "space_group": "P4/mmm", "property": "electric field gradients and quadrupole couplings", "method": {"name": "r²SCAN", "program": "dft", "known_error": "In our tests on 74 crystals, 83 quadrupole couplings of various elements lay typically 10% from the measured ones, and within 25% four times in five, though small ones can be far off."}, "notes": ["The gradients are for atoms at rest. Vzz is the tensor's principal value of largest size. A coupling is the size of eQVzz/h, for the isotope's tabulated quadrupole moment Q (Stone, IAEA, INDC(NDS)-0833, 2021).", "Spin–orbit coupling is left out, which can move the gradients at and beside In. In our tests it moved some heavy elements' by next to nothing, and Bi's in Bi₂Se₃ by over half."], "caution": "Some of these results are doubtful; see the notes after them.", "values": {"sites": {"Mg": {"Vzz_1e21_V_per_m2": -0.28, "asymmetry": 0.0, "isotope": "25Mg", "quadrupole_coupling_size_MHz": 1.32, "highest_NQR_line_MHz": 0.397}, "Rh": {"Vzz_1e21_V_per_m2": -1.04, "asymmetry": 0.18}, "In": {"Vzz_1e21_V_per_m2": 3.87, "asymmetry": 0.0, "Vzz_axis": "along c", "isotope": "115In", "quadrupole_coupling_size_MHz": 72.3, "highest_NQR_line_MHz": 12.0}}}, "structure": {"cell": {"a": 4.437, "c": 3.167}, "sites": [["Mg", "1a", 0, 0, 0], ["Rh", "2e", 0, 0.5, 0.5], ["In", "1c", 0.5, 0.5, 0]], "relaxed_in": "r²SCAN", "starting_structure": "a calculated one from the Open Quantum Materials Database"}, "ground_state": {"method": "r²SCAN", "program": "dft", "energy_above_hull_meV_per_atom": 12, "magnetic_order": "none"}, "notes_on_the_results": {"notes": ["By Löwdin's projections, In's p orbital along the axis of Vzz holds 0.70 electrons, and the two across it 0.85 each on average. These counts move charge from anions to cations, so they compare only between sites with like neighbours, and to about 0.03 electron. In our tests an imbalance of under 0.2 electron followed the gradient poorly.", "At Mg and Rh, a coarser mesh of k-points may change the gradient by up to a quarter, or by 0.04 × 10²¹ V/m² where it is small.", "The remaining notes are on the crystal's structure and ground state.", "The crystal lies 12 meV per atom above another structure of this formula, one from the Materials Project in space group Fm-3m."]}, "run_times": {"this_property": ["r²SCAN single point with electric field gradients (4 atoms, 15,552 k-points): 15 s on 16 vCPUs (AMD EPYC).", "r²SCAN single point with electric field gradients (4 atoms, 6,084 k-points): 26 s on 4 vCPUs (AMD EPYC).", "r²SCAN single point (4 atoms, 3,328 k-points): 22 s on 4 vCPUs (AMD EPYC).", "Together these used 7.2 vCPU-minutes."]}}